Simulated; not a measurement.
{"formula": "Ti6VNi5", "space_group": "P2/m", "property": "magnetocrystalline anisotropy and orbital moments", "method": {"name": "r²SCAN with spin–orbit coupling, in the projected form, by second variation, summed by tetrahedra", "program": "dft", "known_error": "On 20 ferromagnetic metals in our tests, given their measured structures and orders, it had the measured easy direction for 16 and the anisotropy constant within a factor of two for 10, but another order can reverse its sign. r²SCAN has no unique form for spins that can tilt. On 60 random magnets with small cells, in the DFT code but with smearing, older PAW data and coarser k-meshes, the spin–orbit part in its multicollinear form, which we trust less, differed from the projected form's by a median of 21%, and had the other sign for 6. In the projected form, second variation came within 10% of self-consistent runs for 56 of the 58 of those that had both."}, "notes": ["The anisotropy is for 0 K, and includes the dipolar energy. We haven't tested the orbital moments against measurements.", "An element's sites are numbered as they come in the structure.", "The remaining notes are on the crystal's structure and ground state.", "A non-collinear magnetic order, of which none was calculated, may be lower.", "r²SCAN can give a metal moments that are too large, or that the real one lacks, and can choose the wrong order."], "values": {"anisotropy_constant_MJ_per_m3": 0.0031, "anisotropy_energy_meV_per_magnetic_atom": 0.0032, "easy_axis": "[1 0 −0.06]", "hard_axis": "[0.51 0 1]", "direction_is_clear_of_the_k_point_error": false, "orbital_moments_μB": {"spins along [1 0 −0.06]": {"Ti2": -0.003, "V": -0.015, "Ni1": 0.025}, "spins along b": {"Ti2": -0.004, "V": -0.016, "Ni1": 0.028}}}, "structure": {"cell": {"a": 4.358, "b": 5.952, "c": 6.57, "beta": 104.93}, "sites": [["Ti", "2i", 0, 0.2564, 0], ["Ti", "4o", 0.3548, 0.2513, 0.6531], ["V", "1d", 0.5, 0, 0], ["Ni", "1e", 0.5, 0.5, 0], ["Ni", "2m", 0.1048, 0, 0.3135], ["Ni", "2n", 0.1026, 0.5, 0.3188]], "relaxed_in": "r²SCAN", "starting_structure": "a calculated one from the Alexandria database"}, "ground_state": {"method": "r²SCAN", "program": "dft", "energy_above_hull_meV_per_atom": 49, "magnetic_order": "ferrimagnetic"}, "notes_on_the_results": {"notes": ["Spin–orbit coupling is added to the collinear state by second variation. In r²SCAN the spin moments within atomic spheres are Ti1 0.08, Ti2 0.40, V −1.81, Ni1 0.50, Ni3 0.06 μB. The magnetic atoms are taken to be those of V.", "The easiest direction comes out as [1 0 −0.06]. Spins along b cost 0.0032 meV per magnetic atom more, and along [0.51 0 1], the hardest, 0.0325. The barrier between the first two is K = 0.0031 MJ/m³, to within about 0.0086 from the k-points and how they are summed. K is too near its error, so which direction is easier isn't settled.", "In meV per magnetic atom, the energy along b less that along [1 0 −0.06] is made of −0.0238 from spin–orbit coupling in second variation with smearing, +0.0022 from removing the smearing and +0.0248 from the dipolar fields between the atoms (without a sample's shape). Half the change in each element's spin–orbit energy is Ti −0.0073, V −0.0117, Ni −0.0041. That splits what two elements cause together equally between them, and would add up to the first part if second order were exact.", "Orbital moments are means over a site's atoms, projected on orthogonalised (Löwdin) atomic orbitals, in second variation, and positive where parallel to the atom's spin.", "The dipolar part is summed over the spin density of the run without spin–orbit coupling. It leaves out each atom's field on itself, taking an atom to be all the points that lie nearest to it. With touching spheres as the atoms, it would be +0.0250 meV per magnetic atom, in place of +0.0248.", "In its projected form, r²SCAN sees the spin density only along the direction that is being tested, so a tilt of the spins away from that direction has no exchange field.", "The finest k-mesh has 2,304 points. The directions' energies are summed on it by tetrahedra, which have no smearing but converge more slowly with the k-mesh. The density, the spin and orbital moments and the elements' shares have a Gaussian smearing of 0.1 eV. The PAW data and the cutoff, of 528 eV, are the defaults of the DFT code."]}, "run_times": {"this_property": ["r²SCAN single point (12 atoms, 288 k-points, spin-polarised): 76 s on 8 vCPUs (Intel Xeon).", "NumPy and SciPy, dipolar sum over the spin density: 8 s on 8 vCPUs (Intel Xeon).", "r²SCAN single point with force-theorem magnetic anisotropy, continued from the converged state (12 atoms, 288 k-points, 2,304-point k-mesh for the non-self-consistent bands, spin-polarised): 13 min on 8 vCPUs (Intel Xeon).", "Together these used 1.9 vCPU-hours."]}}